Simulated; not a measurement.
{"formula": "SrAgMnCl6", "space_group": "P-31c", "property": "Bader charges", "method": {"name": "r²SCAN+U+rVV10 (U = 1.7 eV on Mn), with Bader's analysis of the density", "program": "our DFT code", "known_error": "In our tests on over 100 crystals, our DFT code's and VASP's mean charges of an element differed by 0.01 e in the median, and by about 0.3 e at most, in perchlorates, where our DFT code's match a calculation with all the electrons."}, "notes": ["A Bader charge is not an oxidation state: in a salt it's usually smaller, and in an alloy it also counts how the atoms share the space.", "Our own script averages the atoms' charges, and gives any maximum of the density on a bond between two like atoms of a non-metal or metalloid to those atoms.", "Electrons between the atoms, as in an electride, count as an atom's unless the density has a maximum there.", "The remaining notes are on the crystal's structure and ground state.", "r²SCAN+U+rVV10 can choose the wrong magnetic order, or give one to a crystal that really has none."], "caution": "The crystal's structure or ground state is in some doubt; see the notes after the results.", "values": {"mean_charges_e": {"Ag": 0.79, "Sr": 1.63, "Mn": 1.53, "Cl": -0.66}, "mean_basin_volumes_Å3": {"Ag": 18.0, "Sr": 18.9, "Mn": 10.2, "Cl": 29.1}}, "structure": {"cell": {"a": 6.723, "c": 11.345}, "sites": [["Ag", "2b", 0, 0, 0], ["Sr", "2c", "1/3", "2/3", 0.25], ["Mn", "2d", "2/3", "1/3", 0.25], ["Cl", "12i", 0.0497, 0.3587, 0.6234]], "relaxed_in": "r²SCAN+U+rVV10 (U = 1.7 eV on Mn)", "starting_structure": "a calculated one from the Alexandria database"}, "ground_state": {"method": "r²SCAN+U+rVV10", "program": "our DFT code", "energy_above_hull_meV_per_atom": 62, "magnetic_order": "ferromagnetic"}, "notes_on_the_results": {"notes": ["The remaining notes are on the crystal's structure and ground state.", "The Mn ions lie on a symmetry axis and, by a rough count from the net moment, may have their d level partly filled, and no run started from a Jahn–Teller distortion that alternates from ion to ion. So r²SCAN+U+rVV10 could have missed a gap that needs such a distortion, or an order of the orbitals or charges.", "The crystal comes out as a metal with its U, which suits insulators: a U favours moments, and an order of charges or orbitals that would open a gap can be missed."]}, "run_times": {"this_property": ["Our DFT code, r²SCAN+U+rVV10 single point with Bader charges (18 atoms, 320 k-points, spin-polarised): 28 s on 16 vCPUs (AMD EPYC)."]}}